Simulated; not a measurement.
{"material": "amorphous SiO₂/largely crystalline HfO₂ with an oxide layer of 75% La and 25% Ga", "family": "dipole layers between amorphous silica and largely crystalline hafnia", "design": {"dopant": "La", "codopant": "Ga", "share": 25}, "added_cations_1e14_per_cm2": {"Ga": 1.81, "La": 5.44}, "method": "Learned potentials made this structure. NEP89 quenched the two films, and PET-MAD relaxed them, and then, with every mass set to 25 u, melted the middle of the stack at 5000 K, held it at 3200 K for 4.5 ps, cooled it to 1400 K in 9 ps and then to 100 K, and relaxed it. r²SCAN at 500 eV (PAW, Γ point, dipole correction) then relaxed it for up to 12 steps, towards 0.12 eV/Å. Atoms tagged 0 stayed where the potentials put them, and those tagged 2 moved as one body. The undoped stacks' and crystalline oxides' values were calculated beforehand in the DFT code, with the same PAW files. A threshold shift is the vacuum step of a blank, which is the same stack with a layer of HfO₂, less this stack's.", "check_against_measurements": "This method missed its check: for six elements, differences between mean shifts were 0.32 V off, where 0.25 was allowed and predicting no change gives 0.44. That supports a large change's direction, and not its size. The other quantities are unchecked. No measured shift was compared for Ga.", "limits": "There is no silicon channel, gate metal or fixed charge, and the layer was put at the interface by hand. The potentials have no explicit long-range electrostatics. PET-MAD's energies favour large dipoles more than r²SCAN's do, so it probably exaggerates differences between layers. The slab's free faces can set its gap. The melt's height is fixed by an assumed volume for each oxide, which the added thickness mostly repeats.", "note": "This is one small glass. Its step scatters from glass to glass by 0.6 to 1.2 V, depending on the layer, so only the mean of many is a prediction. A state's shares are as the DFT code divides it among the atoms, and another division would give other shares.", "zero_of_the_shifts": "The blank only adds HfO₂ to HfO₂, which should shift nothing, yet its vacuum step lies 0.26 ± 0.05 V from that of the stack with no layer, for an unknown cause. So the zero of these shifts is unsure by about that much, and those from the blank were mostly more negative than the measured ones.", "threshold_shift_of_all_cells_V": {"mean": -0.557, "standard_error": 0.062, "cells": 128, "mean_from_the_stack_with_no_layer": -0.292}, "r2SCAN": {"vacuum_step_hafnia_less_silica_eV": -0.589, "slab_gap_eV": 4.275, "highest_filled_state_shares": {"O": 0.95, "Si": 0.0, "Hf": 0.04, "La": 0.0, "Ga": 0.0}, "lowest_empty_state_shares": {"O": 0.65, "Si": 0.2, "Hf": 0.08, "La": 0.02, "Ga": 0.05}, "threshold_shift_V": -0.409, "largest_force_left_eV_per_angstrom": 0.237, "dopants": {"Ga": {"effective_coordination_number": 3.91, "oxygen_bond_angstrom": 1.847, "share_of_its_oxygens_on_Si": 0.62, "share_of_its_oxygens_on_Hf": 0.25}, "La": {"effective_coordination_number": 5.06, "oxygen_bond_angstrom": 2.388, "share_of_its_oxygens_on_Si": 0.45, "share_of_its_oxygens_on_Hf": 0.45}}, "Si_O_Si_bridges": 41, "oxygens_on_one_Si": 14, "O_O_bonds": 0}, "structure_from_the_learned_potentials": {"cell_angstrom": [10.5, 10.5, 30.0], "elements": "O O Si Si Si Si O Si O O O Si O O O O O O O O Si Si Si Si O O O O O O O Si O O O O O O Si O Si O O O Si Si Si Si O O Si Si Si O O O Si O O O O O O Si Si Si O O O O O O Hf O O O Hf O Hf O O Hf Hf O Hf O O O O Hf O Hf Hf O O O O O O O O O O O O O O O O Hf O O Hf Hf O Hf O O O O Hf Hf Hf O Hf Hf Hf Hf O O O O O O Hf O O O O Hf Hf O O Hf La La Ga O La O O La O La La O O Ga O O O O O O", "tags": "01000011111001110101001001000010001001101101101111101111101100010011000011211122222122212221112211222121211111121222211212121221121122211211212111111111111111111111", "positions_angstrom": [[1.488, 1.186, 7.226], [3.325, 0.802, 10.687], [5.208, 3.607, 6.57], [2.001, 6.512, 8.791], [0.108, 1.765, 7.921], [2.524, 10.424, 7.0], [9.199, 2.482, 11.143], [2.666, 0.521, 15.025], [2.626, 0.716, 13.381], [4.171, 7.741, 11.659], [4.073, 10.204, 15.184], [10.142, 4.735, 8.221], [2.964, 9.984, 8.519], [3.646, 4.597, 13.359], [5.282, 9.638, 10.119], [1.546, 10.062, 15.812], [0.076, 7.246, 5.427], [1.847, 6.654, 12.614], [6.92, 10.474, 6.439], [8.174, 5.388, 14.6], [5.449, 0.636, 6.773], [6.545, 5.991, 6.712], [5.109, 5.269, 13.695], [3.738, 6.014, 6.435], [5.057, 3.62, 8.187], [6.782, 3.767, 10.092], [7.717, 6.801, 5.956], [5.443, 2.107, 6.093], [2.614, 6.814, 5.603], [1.752, 9.341, 6.069], [2.169, 7.228, 10.157], [5.653, 4.68, 9.25], [9.348, 0.839, 7.411], [1.266, 7.563, 7.795], [7.686, 10.11, 11.133], [9.539, 5.99, 7.4], [3.376, 6.123, 8.02], [5.893, 6.234, 12.643], [8.291, 3.842, 10.714], [9.103, 8.836, 6.542], [5.449, 6.86, 11.226], [0.489, 1.836, 9.458], [10.342, 3.314, 7.44], [6.882, 10.324, 15.286], [5.422, 10.415, 16.068], [9.23, 7.217, 6.356], [2.299, 0.292, 11.88], [7.748, 4.1, 13.712], [4.874, 5.578, 10.343], [9.204, 4.508, 9.549], [0.341, 2.381, 10.965], [4.172, 0.146, 9.398], [2.565, 7.691, 11.629], [5.485, 9.184, 17.122], [1.37, 3.501, 11.409], [2.078, 9.212, 11.839], [8.315, 9.534, 15.38], [7.96, 9.428, 8.636], [0.699, 0.898, 11.723], [6.681, 7.672, 10.516], [6.523, 4.466, 6.144], [3.907, 4.44, 6.007], [3.986, 0.092, 6.253], [6.9, 9.25, 10.012], [1.427, 7.761, 6.178], [8.323, 10.082, 7.209], [5.078, 5.857, 15.189], [6.091, 3.935, 13.766], [5.176, 6.732, 6.245], [1.083, 5.178, 8.831], [6.45, 5.825, 8.363], [5.37, 0.556, 8.392], [7.548, 1.732, 20.468], [4.14, 5.751, 18.882], [7.523, 4.241, 22.751], [2.398, 4.782, 17.034], [0.504, 7.101, 20.33], [9.273, 5.651, 20.844], [7.524, 8.022, 24.13], [0.528, 6.775, 22.548], [4.023, 4.246, 22.76], [5.774, 5.357, 23.034], [4.021, 8.024, 24.136], [2.355, 7.929, 19.992], [5.774, 0.113, 23.043], [0.523, 4.246, 22.76], [9.273, 1.476, 24.523], [3.799, 3.12, 19.135], [2.272, 1.48, 24.53], [4.023, 2.776, 24.154], [5.774, 1.478, 24.52], [2.319, 4.516, 19.016], [7.498, 7.025, 20.417], [9.264, 0.289, 20.837], [2.274, 9.173, 24.567], [2.273, 3.925, 24.573], [4.199, 0.181, 18.956], [9.299, 2.841, 20.69], [9.27, 3.921, 24.572], [0.526, 9.5, 22.75], [4.016, 1.527, 22.567], [5.603, 8.106, 20.332], [2.272, 6.73, 24.514], [8.334, 2.785, 14.364], [7.522, 1.523, 22.565], [0.184, 8.267, 18.546], [5.787, 2.799, 20.652], [5.786, 5.598, 20.934], [7.588, 3.113, 18.959], [5.782, 4.287, 19.264], [10.082, 2.038, 16.397], [4.011, 6.776, 22.55], [9.193, 9.51, 19.067], [0.525, 8.023, 24.135], [5.775, 9.169, 24.562], [2.273, 0.119, 23.048], [7.523, 9.496, 22.744], [0.519, 6.757, 15.742], [9.002, 4.476, 17.213], [4.022, 9.5, 22.75], [5.887, 9.66, 19.054], [0.523, 2.776, 24.155], [4.126, 1.49, 20.38], [9.274, 6.726, 24.502], [0.41, 1.56, 20.369], [9.273, 5.356, 23.034], [2.273, 5.363, 23.039], [3.966, 6.914, 20.492], [5.864, 0.304, 20.921], [5.776, 3.922, 24.573], [7.508, 0.432, 18.85], [2.242, 0.85, 20.89], [5.772, 6.729, 24.501], [0.525, 1.528, 22.568], [7.523, 2.774, 24.151], [2.308, 5.478, 20.894], [9.114, 9.95, 16.762], [9.272, 9.166, 24.56], [0.782, 3.189, 19.187], [9.309, 4.35, 19.229], [9.275, 0.113, 23.043], [9.255, 8.169, 20.65], [7.522, 6.769, 22.546], [9.346, 10.199, 12.175], [1.822, 7.57, 17.116], [7.765, 2.287, 16.617], [1.925, 4.754, 12.704], [0.194, 0.466, 18.67], [7.148, 6.26, 16.558], [5.447, 1.463, 16.546], [7.567, 8.286, 18.73], [0.376, 4.113, 15.9], [8.199, 4.559, 12.164], [4.189, 3.537, 16.011], [9.895, 6.862, 13.732], [7.451, 5.641, 18.989], [9.866, 8.447, 11.988], [0.251, 0.458, 16.796], [0.56, 5.731, 18.85], [0.465, 4.678, 13.738], [5.987, 4.183, 17.228], [2.508, 1.996, 15.623], [8.192, 7.953, 15.271], [9.156, 10.127, 14.11]]}, "structure_after_r2SCAN": {"cell_angstrom": [10.5, 10.5, 30.0], "elements": "O O Si Si Si Si O Si O O O Si O O O O O O O O Si Si Si Si O O O O O O O Si O O O O O O Si O Si O O O Si Si Si Si O O Si Si Si O O O Si O O O O O O Si Si Si O O O O O O Hf O O O Hf O Hf O O Hf Hf O Hf O O O O Hf O Hf Hf O O O O O O O O O O O O O O O O Hf O O Hf Hf O Hf O O O O Hf Hf Hf O Hf Hf Hf Hf O O O O O O Hf O O O O Hf Hf O O Hf La La Ga O La O O La O La La O O Ga O O O O O O", "tags": "01000011111001110101001001000010001001101101101111101111101100010011000011211122222122212221112211222121211111121222211212121221121122211211212111111111111111111111", "positions_angstrom": [[1.488, 1.186, 7.226], [3.338, 0.813, 10.66], [5.208, 3.607, 6.57], [2.001, 6.512, 8.791], [0.108, 1.765, 7.921], [2.524, 10.424, 7.0], [9.247, 2.554, 11.139], [3.197, 0.399, 14.942], [2.896, 0.625, 13.331], [4.151, 7.8, 11.618], [4.697, 10.237, 14.957], [10.142, 4.735, 8.221], [2.964, 9.984, 8.519], [3.641, 4.632, 13.314], [5.334, 9.712, 10.164], [2.17, 9.868, 15.723], [0.076, 7.246, 5.427], [1.876, 6.625, 12.561], [6.92, 10.474, 6.439], [8.126, 5.342, 14.643], [5.449, 0.636, 6.773], [6.545, 5.991, 6.712], [5.083, 5.298, 13.689], [3.738, 6.014, 6.435], [5.057, 3.62, 8.187], [6.795, 3.79, 10.095], [7.717, 6.801, 5.956], [5.443, 2.107, 6.093], [2.614, 6.814, 5.603], [1.752, 9.341, 6.069], [2.176, 7.276, 10.124], [5.653, 4.68, 9.25], [9.348, 0.839, 7.411], [1.266, 7.563, 7.795], [7.84, 9.993, 11.156], [9.539, 5.99, 7.4], [3.376, 6.123, 8.02], [5.85, 6.272, 12.634], [8.309, 3.874, 10.727], [9.103, 8.836, 6.542], [5.418, 6.877, 11.208], [0.437, 1.747, 9.466], [10.342, 3.314, 7.44], [7.469, 10.28, 15.16], [6.007, 10.354, 15.93], [9.23, 7.217, 6.356], [2.366, 0.299, 11.878], [7.719, 4.078, 13.72], [4.851, 5.583, 10.328], [9.194, 4.551, 9.541], [0.366, 2.365, 10.959], [4.172, 0.146, 9.398], [2.545, 7.71, 11.605], [6.052, 9.078, 16.952], [1.474, 3.466, 11.248], [1.991, 9.228, 11.815], [8.835, 9.398, 15.283], [7.96, 9.428, 8.636], [0.789, 0.919, 11.752], [6.647, 7.665, 10.481], [6.523, 4.466, 6.144], [3.907, 4.44, 6.007], [3.986, 0.092, 6.253], [6.934, 9.246, 10.038], [1.427, 7.761, 6.178], [8.323, 10.082, 7.209], [5.1, 5.903, 15.183], [6.055, 3.952, 13.747], [5.176, 6.732, 6.245], [1.083, 5.178, 8.831], [6.45, 5.825, 8.363], [5.37, 0.556, 8.392], [8.183, 1.673, 20.335], [4.785, 5.759, 18.715], [8.176, 4.181, 22.61], [2.961, 4.689, 16.917], [1.133, 7.089, 20.221], [9.901, 5.607, 20.714], [8.177, 7.962, 23.989], [1.182, 6.715, 22.408], [4.677, 4.187, 22.62], [6.427, 5.298, 22.893], [4.675, 7.965, 23.995], [2.967, 7.943, 20.085], [6.427, 0.054, 22.902], [1.177, 4.186, 22.619], [9.926, 1.416, 24.382], [4.471, 3.089, 18.959], [2.926, 1.421, 24.389], [4.676, 2.717, 24.013], [6.427, 1.418, 24.379], [2.964, 4.479, 18.903], [8.141, 6.956, 20.26], [9.914, 0.223, 20.688], [2.927, 9.113, 24.426], [2.926, 3.866, 24.432], [4.84, 0.157, 18.801], [9.95, 2.766, 20.542], [9.923, 3.861, 24.431], [1.179, 9.44, 22.609], [4.669, 1.468, 22.426], [6.228, 8.057, 20.165], [2.925, 6.671, 24.373], [8.28, 2.718, 14.28], [8.175, 1.463, 22.424], [0.864, 8.262, 18.453], [6.412, 2.741, 20.542], [6.449, 5.548, 20.786], [8.194, 3.099, 18.881], [6.431, 4.234, 19.162], [10.613, 1.74, 15.792], [4.665, 6.716, 22.409], [9.82, 9.447, 18.92], [1.178, 7.963, 23.994], [6.429, 9.109, 24.421], [2.927, 0.059, 22.907], [8.177, 9.436, 22.603], [0.881, 6.475, 15.518], [9.891, 4.058, 17.144], [4.675, 9.44, 22.609], [6.517, 9.63, 18.92], [1.176, 2.716, 24.014], [4.757, 1.446, 20.231], [9.928, 6.666, 24.361], [1.057, 1.48, 20.222], [9.927, 5.297, 22.893], [2.926, 5.303, 22.898], [4.583, 6.89, 20.366], [6.507, 0.242, 20.767], [6.43, 3.863, 24.432], [8.137, 0.398, 18.692], [2.888, 0.784, 20.739], [6.425, 6.669, 24.36], [1.178, 1.468, 22.427], [8.177, 2.714, 24.01], [3.003, 5.406, 20.761], [9.711, 9.777, 16.613], [9.925, 9.106, 24.419], [1.494, 3.134, 19.146], [9.982, 4.269, 19.109], [9.928, 0.053, 22.902], [9.865, 8.124, 20.511], [8.175, 6.71, 22.405], [9.623, 9.843, 11.986], [2.247, 7.281, 16.828], [8.4, 2.221, 16.54], [1.972, 4.726, 12.549], [0.716, 0.513, 18.439], [7.127, 6.458, 16.519], [6.051, 1.351, 16.523], [8.175, 8.258, 18.589], [1.079, 3.816, 15.67], [8.181, 4.59, 12.181], [4.776, 3.36, 16.036], [9.966, 6.617, 13.676], [8.105, 5.613, 18.784], [9.908, 8.062, 11.733], [0.815, 0.325, 16.577], [1.216, 5.707, 18.749], [0.505, 4.482, 13.56], [6.585, 4.163, 17.103], [3.039, 1.849, 15.61], [8.526, 7.836, 15.275], [9.676, 9.74, 13.928]]}, "run_times": ["melt and quench of 2 cells with the learned potential PET-MAD, 64 runs (164 atoms): 2,234 to 7,259 s each on 4 vCPUs (AMD EPYC, Intel Xeon).", "r²SCAN relaxation, 128 runs (164 atoms): 120 to 1,363 s each on 16 vCPUs (AMD EPYC, Intel Xeon).", "HSE06 single point, 4 runs (164 atoms): 431 to 812 s each on 16 vCPUs (AMD EPYC, Intel Xeon)."]}